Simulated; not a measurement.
{"formula": "HoRu4B4", "space_group": "I4_1/acd", "property": "relaxed structure and formation energy", "method": {"name": "r²SCAN", "program": "our DFT code", "known_error": "On compounds of trivalent lanthanides with 4f in the core in our tests, it missed measured volumes by 1.5% and five formation enthalpies by 0.1 eV per atom on average. Its competing phases and elements may have used any of our builds. Put on one zero, their energies agreed within 0.13 meV per atom in nine of ten, but about one magnetic run in fifty ended in another state."}, "notes": ["A learned potential took the relaxation's first steps, and DFT finished it. No distortion of lower symmetry was looked for, except any that an order of spins or orbitals brings, so the crystal may be unstable against one.", "The hull is built from a list of measured and predicted phases of these elements, in the same method. Most of those were relaxed by a learned potential and then loosely by DFT, which in a few left the potential's cell as it was.", "The states at the Fermi level are averaged over about 0.1 eV.", "Ho is calculated as trivalent, with its 4f electrons held in the core, so their moment and levels are left out. Its PAW file is pslibrary's, regenerated with an added f projector that was set by agreement with VASP.", "Holding 4f in the core leaves false steps in formation energy from one lanthanide to the next. The energy above the hull mostly cancels these steps. A frozen 4f shell overstates the lanthanides' contraction."], "structure": {"origin_choice": 2, "cell": {"a": 7.432, "c": 14.968}, "sites": [["Ho", "8b", 0, 0.25, 0.125], ["Ru", "32g", 0.1152, 0.1014, 0.4366], ["B", "32g", 0.1406, 0.0827, 0.2937]], "relaxed_in": "r²SCAN", "before_relaxation": {"source": "a calculated one from the Materials Project", "space_group": "I4_1/acd", "origin_choice": 2, "cell": {"a": 7.481, "c": 15.042}, "sites": [["Ho", "8b", 0, 0.25, 0.125], ["Ru", "32g", 0.1152, 0.1011, 0.4368], ["B", "32g", 0.1388, 0.0813, 0.2935]]}}, "values": {"formation_energy_eV_per_atom": -0.545, "energy_above_hull_meV_per_atom": 0, "band_gap_eV": 0.0, "states_at_fermi_level_per_eV_per_atom": 0.77, "unenhanced_sommerfeld_coefficient_mJ_per_K2_per_mol_of_atoms": 1.81, "density_g_per_cm3": 9.84, "volume_Å3_per_atom": 11.48, "magnetic_order_without_4f_moments": "none", "dimensions_of_bonding": 3, "is_polar": false, "nearest_neighbours_Å": {"B–B": 1.79, "Ru–B": 2.12, "Ho–Ru": 2.9}, "neighbours": {"Ho": "12 Ru (4 at 2.90, 4 at 3.15 and 4 at 3.20 Å) and 12 B (4 at 2.95, 4 at 3.00 and 4 at 3.19 Å)", "Ru": "5 B at 2.12 to 2.27 Å, 6 Ru at 2.70 to 3.09 Å and 3 Ho (1 at 2.90, 1 at 3.15 and 1 at 3.20 Å)", "B": "1 B at 1.79 Å, 5 Ru at 2.12 to 2.27 Å and 3 Ho (1 at 2.95, 1 at 3.00 and 1 at 3.19 Å)"}, "lowest_mixture_of_other_formulas": [{"formula": "HoRu2B2", "space_group": "Fddd", "share_of_atoms": 0.556, "formation_energy_eV_per_atom": -0.626, "structure_is_by_analogy": true}, {"formula": "RuB", "space_group": "P-6m2", "share_of_atoms": 0.444, "formation_energy_eV_per_atom": -0.356, "structure_is_by_analogy": true}], "energy_above_that_mixture_meV_per_atom": -39}, "notes_on_the_results": {"notes": ["The formation energy is relative to hcp Ho (taken without spin, though weak 5d moments would lower that metal by about 20 meV per atom in r²SCAN with 4f frozen), hcp Ru and α-rhombohedral B.", "Another structure of this formula, one built by analogy with a form of LaRu₄B₄, in space group P4_2/n, lies 21 meV per atom above the crystal.", "The relaxed crystal is itself among the listed phases, one from the Materials Project, and the Materials Project or the COD lists a sample in its space group.", "No lower state came from starting with parallel or opposed spins."]}, "run_times": {"relaxation_and_ground_state": ["The learned potential PET-OMat, first guess at the structure, which DFT may not use (36 atoms): 10 s on 4 vCPUs (AMD EPYC).", "Our DFT code, r²SCAN single point, 2 runs (36 atoms): 20 s (75 k-points, light settings) and 28 s (3×3×3 k-mesh, spin-polarised) on 4 vCPUs (AMD EPYC).", "Our DFT code, r²SCAN single point, 11 runs: from 10 s (36 atoms, 75 k-points, spin-polarised, light settings) to 81 s (72 atoms, 64 k-points, spin-polarised, light settings) on 16 vCPUs (AMD EPYC), summing to 4.0 min.", "Our DFT code, r²SCAN relaxation (36 atoms, 5×5×5 k-mesh, 5 steps): 15 s on 16 vCPUs (AMD EPYC).", "Our DFT code, r²SCAN single point with band energies (36 atoms, 147 k-points, bands at 70 k-points): 29 s on 16 vCPUs (AMD EPYC).", "Together these used 80 vCPU-minutes."]}}